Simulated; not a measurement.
{"material": "amorphous Sn₄₆Ga₃₅Zn₁₉ oxide", "nominal_atomic_percent": {"Ga": 13.28, "O": 62.05, "Sn": 17.46, "Zn": 7.21}, "how_its_cells_were_made": "The learned potential PET-MAD-S 1.6 cooled 6 melts of about 102 atoms (starting temperature 3200 to 3800 K) at 71 to 84 K/ps, with its pressure corrected to DFT's, to 45% of their starting temperature, and then to 300 K in a few ps. VASP, in r²SCAN+rVV10 without spin, then relaxed each glass's atoms and volume at 0 K. Springs kept the hot anions from pairing. So fast a quench leaves more disorder than a real glass has, and the composition may really crystallise or unmix.", "cell": "Number 5 of 6. One cell's values scatter about the glass's.", "atoms_in_the_cell": {"Ga": 14, "O": 64, "Sn": 18, "Zn": 7}, "structure": {"method": "A learned potential's quench, last relaxed in r²SCAN+rVV10 by our DFT code.", "cubic_cell_side_angstrom": 10.787, "positions_angstrom": {"Ga": [[9.29, 7.63, 1.92], [1.0, 3.19, 0.43], [6.84, 10.42, 8.51], [2.17, 5.29, 8.86], [3.14, 2.95, 7.17], [8.38, 0.51, 4.54], [5.62, 4.24, 8.02], [3.89, 4.77, 4.7], [8.44, 8.3, 9.38], [5.79, 2.37, 5.25], [0.54, 8.38, 4.44], [4.82, 10.64, 0.74], [8.03, 2.76, 9.75], [7.28, 6.2, 7.11]], "O": [[4.33, 0.72, 9.92], [2.8, 3.42, 5.39], [2.59, 1.83, 3.18], [4.58, 6.3, 5.27], [1.56, 8.79, 6.33], [2.79, 2.85, 0.65], [6.62, 8.81, 9.52], [5.21, 3.61, 3.95], [6.22, 3.18, 9.42], [7.54, 1.78, 5.7], [0.25, 3.81, 1.99], [10.65, 0.27, 8.13], [2.51, 5.96, 6.96], [10.21, 7.48, 5.69], [7.91, 1.32, 2.94], [7.5, 6.96, 5.49], [8.67, 2.35, 0.69], [7.74, 4.56, 2.17], [5.27, 1.72, 1.25], [10.58, 2.26, 6.12], [10.12, 8.86, 3.03], [4.95, 0.9, 4.61], [4.05, 8.97, 10.77], [8.97, 7.08, 0.12], [0.65, 6.51, 8.4], [8.1, 9.44, 7.56], [7.46, 0.81, 9.78], [4.03, 8.44, 7.87], [10.0, 6.21, 2.87], [9.13, 2.62, 8.26], [5.76, 6.68, 0.37], [1.81, 0.73, 5.34], [8.37, 4.61, 9.99], [9.77, 10.23, 5.27], [1.89, 6.79, 1.47], [9.85, 4.91, 7.12], [1.81, 9.4, 3.48], [4.06, 9.24, 5.14], [1.65, 6.81, 4.54], [5.37, 0.01, 7.49], [3.04, 4.8, 2.9], [1.47, 3.78, 7.73], [7.28, 9.79, 4.72], [9.53, 10.4, 0.79], [4.85, 4.25, 1.01], [1.29, 10.08, 0.99], [0.75, 4.67, 10.12], [0.59, 4.46, 4.6], [5.71, 6.13, 8.16], [10.44, 1.61, 3.35], [2.53, 1.35, 7.85], [3.83, 10.32, 2.24], [1.91, 9.68, 9.16], [4.21, 7.56, 2.38], [10.19, 8.81, 9.39], [8.54, 6.85, 8.26], [0.46, 1.78, 10.17], [7.17, 4.38, 6.92], [6.45, 9.95, 1.29], [4.97, 3.02, 6.76], [3.78, 3.92, 8.8], [7.6, 7.36, 2.61], [3.34, 6.31, 9.98], [8.72, 3.97, 4.45]], "Sn": [[3.54, 10.46, 8.39], [0.24, 10.47, 10.11], [1.04, 5.55, 2.91], [4.06, 2.92, 2.4], [9.85, 5.65, 9.3], [8.81, 3.33, 6.33], [3.89, 5.99, 1.17], [3.31, 7.63, 6.03], [1.12, 2.46, 4.54], [9.05, 3.13, 2.59], [4.5, 2.73, 10.33], [3.2, 0.01, 4.1], [8.54, 8.64, 5.78], [0.6, 5.77, 6.21], [4.96, 7.56, 9.49], [0.35, 2.18, 8.15], [7.82, 0.55, 1.03], [2.65, 8.76, 1.64]], "Zn": [[0.0, 10.61, 2.44], [7.42, 5.63, 0.64], [6.03, 8.15, 2.01], [0.87, 8.39, 8.14], [0.53, 10.57, 6.4], [5.67, 10.14, 5.66], [8.04, 5.78, 3.75]]}}, "density": {"method": "The volume that VASP's r²SCAN+rVV10 gave after the learned potential's quench.", "known_error": "It was 4% from the measured density (root mean square) in 45 oxide glasses and dense films.", "g_per_cm3": 6.08}, "thermal_conductivity": {"method": "Calculated by the harmonic theory of Allen and Feldman, in r²SCAN+rVV10 without spin, by our plane-wave PAW DFT code. That relaxed the cell's atoms again at its volume, to 0.003 eV/Å, and found its force constants by perturbation theory, at 500 eV and Γ. They were interpolated to 4×4×4 wavevectors, with the long-ranged forces of the Born charges. A mode's diffusivity sums its couplings to the others by the heat flux, and we gave that sum's delta function a Gaussian's standard deviation of 1 meV, which is four spacings of the lower half of the modes. The modes have Bose–Einstein statistics, and the structure is frozen at every temperature. Anharmonicity, the long free paths of sound waves, any electrons' heat and a film's interfaces are left out.", "known_error": "It usually reads low, and it failed its check on films. For about 55 bulk oxide glasses at room temperature, it gave a median 0.8 of the measured value, and 0.65 to 1.1 for eight in ten. About a quarter of those were measured as diffusivities, which we multiplied by our own heat capacities. For 19 oxide and nitride films the median was 0.8 too, but that range was 0.5 to 1.6, and it predicted the changes between one laboratory's films no better than assuming none. In–Zn and In–Ga–Zn oxides read 0.45 to 0.75, and no oxide of Hf or Zr could be checked. Other temperatures are nearly unchecked, and the cold values can be much lower still, as Si₃N₄'s was at 100 K.", "at_300_k_w_per_m_k": 0.834, "along_x_y_and_z_at_300_k_w_per_m_k": [0.78, 0.902, 0.819], "by_temperature_w_per_m_k": {"100 K": 0.456, "150 K": 0.609, "200 K": 0.712, "250 K": 0.783, "300 K": 0.834, "400 K": 0.896, "500 K": 0.93, "600 K": 0.95}}, "dielectric_response": {"method": "Perturbation theory in r²SCAN+rVV10 by our DFT code, on a shifted 2×2×2 mesh, with the ions' part from the harmonic modes at Γ. One soft mode can dominate that part in a cell.", "known_error": "These weren't themselves checked against measurements. In 356 oxide cells both constants were a median 2% above those of a method in VASP, whose static constant erred by about 25% against measured oxides. That one was 1.6 to 1.8 times too high for five of nine films with much La or Zr, and only 0.4 to 0.6 of the four highest measured constants, those of Nb₂O₅, SrTa₂O₆, LaLuO₃ and a bismuth borate.", "electronic_dielectric_constant": 4.08, "static_dielectric_constant": 13.5, "mean_born_charges_e": {"Ga": 3.03, "O": -2.04, "Sn": 4.05, "Zn": 2.2}}, "run_times": ["r²SCAN+rVV10 relaxation, perturbation theory with a field and Allen–Feldman sums in our DFT code (103 atoms): 781 s on 16 vCPUs (AMD EPYC)."]}